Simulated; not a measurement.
{"formula": "GdVO4", "space_group": "I4_1/amd", "property": "barrier to an ion's migration", "of": {"ion": "Gd", "charge": 3, "mechanism": "vacancy", "path": "the easiest"}, "method": {"name": "HSE06 in a supercell, on paths from nudged elastic bands in the learned potential PET-OMat", "program": "The DFT code, with UPET 0.3.1 and ASE 3.30 for the paths", "known_error": "In our tests on 21 barriers of charged defects in insulators, nearly all of them vacancies, HSE06 missed the measured one by 0.16 eV on average and was too low in 17, where r²SCAN missed by 0.13 eV; none of those had a charge of over 2, for which supercells err more; none of those tests was on a magnet."}, "notes": ["The barrier is the least energy, above the lowest form of one isolated vacancy, at which the hops that were found join into an endless path. The energy to make the vacancy, its binding to other defects, and zero-point motion are left out.", "The potential's own values come from structures that the learned potential PET-OMat relaxed and DFT didn't. The potential was trained on PBE, and has no notion of charge.", "HSE06 samples the supercell's whole zone with one special k-point.", "Within one search, any second potential only recalculates the energies, with no atom moved, and its figures aren't given here.", "The search follows a limited number of forms and hops, and can miss a lower path.", "Fixed settings of the search for hops, unless a run says otherwise: BFGS relaxes the defect's forms to 0.015 eV/Å or for 150 steps, whichever comes first. A band starts with 5 to 9 images between its ends, and has springs of 1 eV/Å² and the improved tangent. FIRE moves it to 0.3 eV/Å or for 25 steps, and then, with its top image climbing and looser limits for the others, to 0.04 eV/Å or for 80 steps. A band that passes a resting place is split there. A top image that hasn't settled is then moved on its own, by BFGS. A hop is given up if its ends relax to other places, if over 0.12 eV/Å is left on its top image, or if an atom jumps over 2.2 Å between images. In a larger cell BFGS relaxes each form and saddle to 0.01 eV/Å or for 110 steps, with a saddle kept from moving along its band. Any band still running 120 minutes into the search is stopped, and so is any relaxation at 180 minutes.", "Fixed settings of DFT's correction of a hop: it takes up to 10 quasi-Newton steps, which start from the potential's force constants and move no atom over 0.2 Å. They end once the next is predicted to change the energy by under 0.02 eV, or 0.06 after the last that is allowed, and that change is added. A saddle whose first forces reach 0.15 eV/Å (rms) is also tested by a step off it, if any step is left. HSE06 takes its own such steps after the semilocal functional's, from that one's geometry and force constants wherever it has settled the cell.", "The remaining notes are on the crystal's structure and ground state.", "In a wide-gap oxide of Ti, V, Nb, Ta, Mo or W, the gap in r²SCAN is typically 0 to 15% below the measured edge of absorption, by our tests.", "r²SCAN can choose the wrong magnetic order, or give one to a crystal that really has none."], "caution": "Some of these results are doubtful; see the notes after them.", "values": {"barrier_eV": 2.37, "path_crosses_the_crystal": "in all three directions", "hops_calculated_in_DFT": [{"between": "two Gd sites", "length_Å": 3.94, "direction": "along ⟨201⟩", "saddle_above_the_lowest_form_eV": 2.37}], "neighbours_of_the_moving_ion": {"at_the_limiting_saddle": "4 O at 2.10 to 2.25 Å", "nearest_other_atom_there": "O at 2.89 Å", "nearest_O_there_had_they_not_moved": "1.76 to 2.19 Å", "nearest_O_when_it_is_on_its_lattice_site": "8 at 2.34 to 2.46 Å"}, "by_the_learned_potential_alone": {"barrier_without_size_correction_eV": null, "energies_along_the_limiting_hop_without_size_correction_eV": [0.0, 0.46, 1.25, 1.64, 1.78, 1.61, 1.21, 0.42, 0.0], "limiting_hop_bows_by_Å": 0.7}}, "structure": {"origin_choice": 2, "cell": {"a": 7.214, "c": 6.34}, "sites": [["Gd", "4a", 0, 0.75, 0.125], ["V", "4b", 0, 0.25, 0.375], ["O", "16h", 0, 0.0676, 0.2032]], "relaxed_in": "r²SCAN", "starting_structure": "a measured one from the Crystallography Open Database"}, "ground_state": {"method": "r²SCAN", "program": "dft", "energy_above_hull_meV_per_atom": 0, "magnetic_order": "antiferromagnetic"}, "notes_on_the_results": {"notes": ["The supercell has 48 atoms and repeats every 9.6 Å, with the crystal's lattice held. The vacancy is made by removing Gd³⁺, against a uniform background charge, so no polaron goes with it. A real vacancy may take a lower charge than that. The lattice is r²SCAN's, and HSE06's own could give another barrier. The potential has no notion of charge, so its own energies may be those of another charge.", "The barrier isn't corrected for the strain between the defect and its periodic copies, which is often worth 0.1 eV. The potential's correction, from a cell of 288 atoms (16.3 Å), wasn't applied, since its energies, on structures that it relaxed and DFT didn't, shift there against each other by up to 0.38 eV, which is more than strain would explain, so the cell's size may matter more than usual. By a sum over point charges, the charge's interaction with its copies makes the barrier too high by about 2.3 eV divided by the static permittivity, which wasn't calculated.", "For comparison, r²SCAN by the DFT code puts the limiting saddle 2.45 eV above the same form of the vacancy, in the same supercell, where HSE06 has 2.37.", "The supercell's net moment is 7.0 μB with the vacancy at rest, and 7.0 at the saddle, where the moving Gd has 6.8. Each was started from one pattern of spins, and other states of the spins or orbitals, which weren't searched, could shift the barrier. Hops that differ only in the spins of their two sites count as one, so another of them may be lower.", "On the vacancy as r²SCAN had relaxed it, HSE06 found forces of 0.50 eV/Å (rms), and took 1 step, which moved atoms by up to 0.06 Å. On the saddle as r²SCAN had relaxed it, HSE06 found forces of 0.49 eV/Å (rms), and took 7 steps, which moved atoms by up to 0.13 Å.", "The potential's own barrier has no value, since the top of a hop that may decide the barrier changes from 1.78 to 2.17 eV between supercells of 48 and 288 atoms. Taken as they stand, its energies give 1.78 eV in this supercell. PET-OMat learned the oxides and fluorides of V with a Hubbard U. PET-OMat takes no spins as input, and learned mostly from parallel ones."]}, "run_times": {"this_property": ["PBEsol+U single point (12 atoms, 3×3×3 k-mesh, spin-polarised): 9 s on 4 vCPUs (AMD EPYC).", "HSE06 single point, 13 runs (spin-polarised): from 36 s (12 atoms, 3×3×3 k-mesh) to 3.6 min (47 atoms, 1 k-point, charged cell) on 16 vCPUs (AMD EPYC), summing to 36 min.", "r²SCAN single point, 18 runs (spin-polarised): from 13 s (12 atoms, 3×3×3 k-mesh) to 26 s (47 atoms, 1 k-point, charged cell) on 4 vCPUs (AMD EPYC), summing to 6.7 min.", "The learned potential PET-OMat, relaxations and nudged elastic bands for a vacancy's hops (47 atoms, at least 1 path, minima and saddles relaxed again with 287 atoms): 92 s on 16 vCPUs (AMD EPYC).", "The learned potential PET-OMat, finite-difference Hessian to precondition DFT's steps, 2 runs (47 atoms): 27 s each on 4 vCPUs (AMD EPYC).", "Together these used 11 vCPU-hours."]}}